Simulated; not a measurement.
{"film": "amorphous In–Ga–Sn oxide (In:Ga:Sn = 1:1:1)", "defect": "one added H", "series": "Added H atoms in amorphous In–Ga–Sn oxide (In:Ga:Sn = 1:1:1), from site to site", "method": "Plane-wave PAW DFT in our DFT code, at the one k-point (¼, ¼, ¼) and at the film's own fixed lattice. r²SCAN found the structures, with the middle of a smooth cutoff at 330 eV in the searches and then at 540 eV. HSE06, DD-PBE0 and HISS are single points at those structures, at 510 eV. DD-PBE0 has 1/ε∞ = 0.269 of exact exchange, by the film's calculated ε∞, and HISS is a double range-separated hybrid. An even number of electrons was relaxed without spin, and then tested for a lower magnetic state in r²SCAN, but in the hybrids only at saddles with a narrow gap. \"HSE06, relaxed\" is no single point, but has each structure converged again in HSE06. At each charge DFT relaxed starting structures about the site, and for a full shell that stayed there a learned potential proposed more. The lowest form at the site was taken, which needn't be the lowest in the cell. Where hops were searched, it then settled, step by step, into any lower minimum that it reaches with its electrons kept, either over less than 0.2 eV or, if that minimum is no hop away, by a way no higher than its lowest hop. Values are for the settled form unless they say otherwise. H was searched throughout one sphere, of radius 3.5 Å about an O, so its forms lie at different places. At +1 it's a hydroxyl. At −1 it was searched as H⁻ on metal, and separately as a hydroxyl beside two electrons that metals trap within 4.2 Å of the H, and a level takes the lower of those in each method unless it says otherwise. That second search mostly began by drawing two metals together as the O between them made way, or by making room for a lone pair on any Sn, Sb or Ge. It had no learned potential, hops or settling, so how fast its form arises is unknown, and charge 0 wasn't started from it. A hop moves an O or H by over 1.5 Å to another site, or changes what an H is bonded to. It keeps any trapped electrons at every minimum and saddle on its way, and in r²SCAN has a barrier back of at least 0.15 eV. Its barrier is r²SCAN's highest saddle over the start, with no zero-point energy or correction for images. Where it has several, those within 0.1 eV of that one were tested too, and some lower ones, as where its prefactor is large. Its rate adds the waiting time over any of them that lengthens the wait by a quarter or more in some method. An untested one may still be the slowest. A rate is along that one way, and counts no time in any minimum but the start. A hop's end may fall further. A single hop may be undone, so these aren't the activation energies of diffusion. Climbing-image nudged elastic bands (NEBs) ran towards the likeliest neighbouring minima. A saddle was sought at each hump, and any that converged was relaxed down both sides, until saddles, or NEBs with no hump, joined the two ends, or a few rounds had run. The lowest hops found are given, with each sort of end in turn. Rates are from harmonic transition-state theory with quantum modes and no thermal expansion, times Skodje and Truhlar's tunnelling factor for a parabolic barrier. A prefactor is one saddle's rate divided by exp(−barrier/kT), so it includes the zero-point energy, which the barrier leaves out. Every method's rate has r²SCAN's prefactor, in which any other mode within 15 cm⁻¹ of zero counts as 15. The modes are the whole cell's, at the lower cutoff. Structures and charges are r²SCAN's. A metal counts as bonded to O and to H within 2.65 and 2.45 Å for In, 2.35 and 2.2 Å for Ga and 2.6 and 2.35 Å for Sn. A bond to O is broken or made if it passes that by 0.15 Å on both sides. Coordinates are in Å from the O, the vacant site, the H or the middle of two H.", "film's_making": "The film is modelled by 6 cubic and periodic cells of 152 atoms, with no surface and no hydrogen of their own. They're fully oxidised (In at +3, Ga at +3, Sn at +4), so no cation dopes them, and they have no carriers. A learned potential cooled each from a melt, at 30 K/ps from 1,900 to 700 K, at no pressure. Its cations began mixed at random, and cells so small can't show whether they would separate. r²SCAN relaxed the cells to zero pressure, though a cube keeps a shear stress, mostly of 1 to 2 GPa, and aged them: it put a vacancy (neutral, and +2) or a proton at each O, or a hydride beside each metal atom, relaxed, undid that and relaxed again, and kept forms that were over 0.04 eV lower with no O–O or metal–metal bond. A wider search can still find lower ones. A sputtered or ALD film isn't made so, and its structure may differ.", "known_errors": "A random sample of defects was repeated, across some tens of amorphous oxides of In or Sn with various other cations. At the same structures, 55 r²SCAN barriers differed in VASP by 0.04 eV (root mean square; 5% of their mean). Against the RPA at the same structures, 227 barriers differed by 14% of their mean in r²SCAN, 8% in HSE06, 7% in DD-PBE0 and 18% in HISS (root mean squares). On average r²SCAN's were 7% lower, and HISS's 7% higher. The following tests are of the same methods in amorphous In–Ga–Zn oxides, and not in this film. At 34 sites r²SCAN's search was repeated with twice the effort and another seed. Of their 50 lowest barriers, 37 stayed within 0.05 eV. The rest moved by a median of 24%, and three several-fold, mostly as the defect began in another form. At the full cutoff and with opposite finite differences, 12 hops' r²SCAN prefactors moved by 0.08 of a decade (root mean square; 20%), but the harmonic approximation itself wasn't tested. Converged again in cells eight times as large, in r²SCAN at the lower cutoff, 61 barriers moved by 0.10 eV (root mean square; 12% of their mean), and most where the defect rearranges the film widely. Nine more had saddles whose filled level lay over r²SCAN's conduction edge or within 0.3 eV of it, and at least four of those ionised. Even with their electrons kept at the defect, the nine fell by 25% on average (17% in HSE06 at those structures), and two by over 75%. ", "lab_check": "Nothing that this method gives for defects in this film has been checked against measurements. Against six measured amorphous oxides with Sn or Mg, HSE06's gaps were on average 31% too narrow, and HISS's and DD-PBE0's 12 and 15% off (root mean squares). What follows is of the same method in oxides of In, Ga and Zn alone. We found no measurement of single hops in a film, or of H⁻'s, so only H⁺'s long-range diffusion was tested. For H⁺ in crystalline In₂O₃, HSE06's diffusivity at 450 °C was 6 times the measured one, within our bar of 30 times, but its activation energy was 44% (0.21 eV) too high, which misses our bar of 25%. In amorphous InGaZnO₄, HSE06's diffusivity (a geometric mean of eight cells) was off from four measured ones by a factor of 12 (from the logarithms' root mean square), within the bar of 30, being about 12 times too low at 100 °C and 19 times too high at 400. Its activation energy was 54% (0.44 eV) over the slope through those four, which misses the bar of 25%, and the other methods' were 46 to 68% over. The search was widened after the first comparison, in which HSE06 had a factor of 14 and 61%. The four are from one study, by way of a later paper's figure, of films rich in H whose ratio we took to be 1:1:1, and don't lie on one line: deuterium's slope up to 200 °C is 0.89 eV, and H's from 300 °C is 1.29. In crystalline ZnO, where we set no bar as measured slopes disagree, HSE06's diffusivity at 300 °C was about 85 times two measured ones, which traps may lower. Models of films' anneals and transistors' drift that were built on like calculations have missed their tests against measurements.", "cell": {"atoms": "In19 Ga19 Sn19 O95", "side_Å": 12.48, "film's_density_g/cm³": 6.24}, "site": "cell 3, site 88, an O that was chosen at random, apart from its cell's others", "charges": [{"charge": "+1", "start": {"hydrogen_is": "a hydroxyl", "hydrogen": [{"nearest_O_Å": 0.997, "next_O_Å": 1.59, "between_those_O_Å": 2.57, "nearest_O's_metals": "Sn at 2.04 Å (5 O), In at 2.21 Å (6 O)", "Bader_charge_e": 0.62}]}, "search": "19 relaxations at neighbouring places, 32 NEBs and 30 saddles", "hops": [{"hop": "the proton moves to another O", "saddles_on_the_way": 2, "H_moves_Å": [3.36], "film's_change": {"furthest_move": "Sn by 0.40 Å", "bonds_broken": "1 Sn–O", "bonds_made": "1 Sn–O"}, "saddle": {"its_unstable_mode_moves_most": "H", "hydrogen": [{"nearest_O_Å": 1.152, "next_O_Å": 1.29, "between_those_O_Å": 2.34, "nearest_O's_metals": "Ga at 1.98 Å (5 O), Sn at 2.10 Å (6 O), In at 2.19 Å (6 O)", "Bader_charge_e": 0.61}], "atoms_within_3.5_Å_of_the_moving_H_xyz": "H 0.00 0.00 0.00; O -0.76 0.77 -0.39; O 0.38 -1.24 0.01; In -1.17 -1.09 -1.46; O -0.79 0.53 2.27; Ga -2.22 0.64 0.93; Ga 1.05 0.66 2.18; O 2.03 1.31 0.77; Sn 0.39 -2.53 1.54; Sn -0.53 2.58 -1.45; O -2.98 -0.72 -0.33; O 1.61 -1.09 2.46; O 1.74 2.32 -1.53; O -0.05 3.27 0.44; Sn 3.03 0.87 -1.00; O 0.06 -1.39 -3.10; O -1.48 -2.22 2.21", "imaginary_wavenumber_cm⁻¹": 820}, "end": {"hydrogen_is": "a hydroxyl", "hydrogen": [{"nearest_O_Å": 0.985, "next_O_Å": 1.87, "between_those_O_Å": 2.84, "nearest_O's_metals": "Ga at 2.04 Å (5 O), Sn at 2.15 Å (6 O), In at 2.22 Å (6 O)", "Bader_charge_e": 0.62}]}, "end_over_the_start_eV": {"r²SCAN": 0.43, "HSE06": 0.49, "DD-PBE0": 0.49, "HISS": 0.53, "HSE06, relaxed": 0.48}, "barrier_eV": {"r²SCAN": 0.65, "HSE06": 0.68, "DD-PBE0": 0.69, "HISS": 0.72, "HSE06, relaxed": 0.68}, "barrier's_range_across_methods": {"eV": 0.07, "percent_of_their_mean": 10}, "zero-point_change_eV": -0.11, "rates": {"100 °C": {"prefactor_THz": 180.0, "log10_of_the_rate_per_second": {"r²SCAN": 5.4, "HSE06": 5.0, "DD-PBE0": 4.9, "HISS": 4.5, "HSE06, relaxed": 5.0}, "range_in_decades": 0.9, "H's_rate_over_D's": 3.7}, "250 °C": {"prefactor_THz": 65.0, "log10_of_the_rate_per_second": {"r²SCAN": 7.5, "HSE06": 7.2, "DD-PBE0": 7.2, "HISS": 6.9, "HSE06, relaxed": 7.2}, "range_in_decades": 0.6, "H's_rate_over_D's": 2.6}, "400 °C": {"prefactor_THz": 39.0, "log10_of_the_rate_per_second": {"r²SCAN": 8.7, "HSE06": 8.5, "DD-PBE0": 8.4, "HISS": 8.2, "HSE06, relaxed": 8.5}, "range_in_decades": 0.5, "H's_rate_over_D's": 2.1}}}, {"hop": "the proton moves to another O", "saddles_on_the_way": 3, "H_moves_Å": [1.65], "film's_change": {"furthest_move": "Ga by 1.11 Å", "move_over_0.5_Å": "1 Ga, 2 Sn and 1 O", "bonds_broken": "1 Ga–O and 2 Sn–O", "bonds_made": "2 Ga–O and 2 Sn–O"}, "saddle": {"its_unstable_mode_moves_most": "H", "hydrogen": [{"nearest_O_Å": 1.219, "next_O_Å": 1.28, "between_those_O_Å": 2.49, "nearest_O's_metals": "Ga at 1.95 Å (4 O), Sn at 2.06 Å (5 O)", "Bader_charge_e": 0.63}], "atoms_within_3.5_Å_of_the_moving_H_xyz": "H 0.00 0.00 0.00; O 0.98 0.35 -0.64; O -1.10 -0.09 0.65; O -0.63 -2.18 -1.03; Sn 1.14 2.38 -0.34; Ga -1.18 1.46 1.92; Sn -1.26 -1.50 2.23; In -2.89 0.29 -0.71; Ga 2.72 -0.28 -1.24; O 0.16 2.63 1.46; O -1.82 -0.03 -2.40; O -0.31 0.10 3.05; Ga 0.90 -2.94 -0.27; Sn -0.44 -1.30 -2.87; O -2.58 2.04 0.46; O 0.49 -2.93 1.54; O 2.53 -2.07 -0.77", "imaginary_wavenumber_cm⁻¹": 1100}, "end": {"hydrogen_is": "a hydroxyl", "hydrogen": [{"nearest_O_Å": 0.982, "next_O_Å": 2.04, "between_those_O_Å": 2.93, "nearest_O's_metals": "Ga at 1.96 Å (4 O), Sn at 2.11 Å (5 O)", "Bader_charge_e": 0.63}]}, "end_over_the_start_eV": {"r²SCAN": 0.51, "HSE06": 0.56, "DD-PBE0": 0.57, "HISS": 0.65, "HSE06, relaxed": 0.53}, "barrier_eV": {"r²SCAN": 0.77, "HSE06": 0.83, "DD-PBE0": 0.85, "HISS": 0.99, "HSE06, relaxed": 0.82}, "barrier's_range_across_methods": {"eV": 0.22, "percent_of_their_mean": 25}, "zero-point_change_eV": -0.17, "other_saddles_that_slow_it": [{"over_r²SCAN's_highest_eV": {"r²SCAN": -0.31, "HSE06": -0.34, "DD-PBE0": -0.36, "HISS": -0.45}, "imaginary_wavenumber_cm⁻¹": 84, "zero-point_change_eV": -0.03, "prefactor_THz": {"100 °C": 34.0, "250 °C": 31.0, "400 °C": 30.0}}], "rates": {"100 °C": {"prefactor_THz": 21000.0, "log10_of_the_rate_per_second": {"r²SCAN": 5.9, "HSE06": 5.1, "DD-PBE0": 4.8, "HISS": 3.0, "HSE06, relaxed": 5.3}, "range_in_decades": 2.9, "H's_rate_over_D's": 4.7}, "250 °C": {"prefactor_THz": 5000.0, "log10_of_the_rate_per_second": {"r²SCAN": 8.2, "HSE06": 7.7, "DD-PBE0": 7.5, "HISS": 6.2, "HSE06, relaxed": 7.8}, "range_in_decades": 2.0, "H's_rate_over_D's": 2.8}, "400 °C": {"prefactor_THz": 2400.0, "log10_of_the_rate_per_second": {"r²SCAN": 9.5, "HSE06": 9.1, "DD-PBE0": 8.9, "HISS": 8.0, "HSE06, relaxed": 9.2}, "range_in_decades": 1.5, "H's_rate_over_D's": 2.0}}, "notes": ["Its prefactor is unusually large, as the modes are much softer at the saddle. The harmonic rate may be too high.", "Its rates, and H's over D's (in r²SCAN), count the other saddle given too, while the barrier and the prefactor beside them are those of r²SCAN's highest alone. A height over it is from single points at both saddles, as the search left them, with spin tested only at a narrow gap. Relaxed HSE06 takes HSE06's."]}, {"hop": "the proton moves to another O", "saddles_on_the_way": 2, "H_moves_Å": [3.41], "film's_change": {"furthest_move": "O by 1.42 Å", "move_over_0.5_Å": "5 O, 1 Ga, 1 In and 1 Sn", "bonds_broken": "3 In–O, 1 Ga–O and 1 Sn–O", "bonds_made": "2 Ga–O and 2 Sn–O"}, "saddle": {"its_unstable_mode_moves_most": "H", "hydrogen": [{"nearest_O_Å": 1.16, "next_O_Å": 1.28, "between_those_O_Å": 2.36, "nearest_O's_metals": "Ga at 1.95 Å (5 O), Sn at 2.04 Å (5 O), In at 2.34 Å (6 O)", "Bader_charge_e": 0.62}], "atoms_within_3.5_Å_of_the_moving_H_xyz": "H 0.00 0.00 0.00; O -0.42 -0.13 1.07; O -0.14 0.38 -1.21; In -2.06 0.42 -0.50; O 0.63 -2.17 -0.63; Sn 1.13 -0.82 -2.08; O 2.40 0.27 -0.81; Ga -0.12 1.47 2.14; O -1.57 2.12 0.71; Sn -0.40 -1.47 2.62; O -2.34 -1.65 -1.30; Sn 2.18 2.25 -0.35; O 1.33 2.46 1.56; O 0.72 0.09 3.30; O -1.34 -2.80 1.43", "imaginary_wavenumber_cm⁻¹": 754}, "end": {"hydrogen_is": "a hydroxyl", "hydrogen": [{"nearest_O_Å": 0.999, "next_O_Å": 1.62, "between_those_O_Å": 2.54, "nearest_O's_metals": "Sn at 2.01 Å (6 O), In at 2.07 Å (6 O)", "Bader_charge_e": 0.64}]}, "end_over_the_start_eV": {"r²SCAN": -0.2, "HSE06": -0.17, "DD-PBE0": -0.17, "HISS": -0.15, "HSE06, relaxed": -0.18}, "barrier_eV": {"r²SCAN": 1.32, "HSE06": 1.38, "DD-PBE0": 1.4, "HISS": 1.5, "HSE06, relaxed": 1.37}, "barrier's_range_across_methods": {"eV": 0.19, "percent_of_their_mean": 13}, "zero-point_change_eV": -0.13, "rates": {"100 °C": {"prefactor_THz": 2300.0, "log10_of_the_rate_per_second": {"r²SCAN": -2.4, "HSE06": -3.3, "DD-PBE0": -3.5, "HISS": -5.0, "HSE06, relaxed": -3.1}, "range_in_decades": 2.5, "H's_rate_over_D's": 3.7}, "250 °C": {"prefactor_THz": 830.0, "log10_of_the_rate_per_second": {"r²SCAN": 2.2, "HSE06": 1.6, "DD-PBE0": 1.4, "HISS": 0.4, "HSE06, relaxed": 1.7}, "range_in_decades": 1.8, "H's_rate_over_D's": 2.5}, "400 °C": {"prefactor_THz": 500.0, "log10_of_the_rate_per_second": {"r²SCAN": 4.8, "HSE06": 4.4, "DD-PBE0": 4.2, "HISS": 3.4, "HSE06, relaxed": 4.4}, "range_in_decades": 1.4, "H's_rate_over_D's": 2.1}}}]}, {"charge": "−1", "start": {"hydrogen_is": "H on metal", "hydrogen": [{"nearest_O_Å": 2.251, "its_metals": "In at 1.77 Å (5 O), In at 2.10 Å (6 O)", "Bader_charge_e": -0.41}]}, "search": "43 relaxations at neighbouring places, 19 NEBs and 27 saddles", "ionising": "It can give electrons to the conduction band, as it becomes a hydroxyl. In r²SCAN the lowest such way found has its top 0.40 eV over the start. That is only an upper bound, and has no rate, since the band lies well over its true edge at this k-point.", "hops": [{"hop": "H moves among the metals", "saddles_on_the_way": 1, "H_moves_Å": [1.55], "film's_change": {"furthest_move": "O by 1.03 Å", "move_over_0.5_Å": "2 O and 1 In", "bonds_broken": "2 In–O", "bonds_made": "1 In–O"}, "saddle": {"its_unstable_mode_moves_most": "O", "hydrogen": [{"nearest_O_Å": 2.376, "its_metals": "In at 1.69 Å (5 O)", "Bader_charge_e": -0.29}], "moving_O's_metals": "Sn at 2.01 Å (6 O), In at 2.09 Å (5 O)", "atoms_within_3.5_Å_of_the_moving_O_xyz": "O 0.00 0.00 0.00; Sn 1.31 -0.07 -1.52; In -0.70 -1.36 1.43; H 2.22 0.30 1.09; O 0.06 -1.43 -2.25; O 0.31 1.62 -2.22; In -2.04 -1.08 -1.66; In 1.56 1.48 2.11; O -1.89 -2.36 0.04; O 1.15 -2.04 2.03; O -3.05 0.40 -0.55; O 2.61 -1.62 -0.78; Ga 1.80 -2.68 0.43; O -1.74 -0.26 2.76; O -1.29 3.02 -0.34", "imaginary_wavenumber_cm⁻¹": 112}, "end": {"hydrogen_is": "H on metal", "hydrogen": [{"nearest_O_Å": 2.325, "its_metals": "In at 1.69 Å (4 O)", "Bader_charge_e": -0.3}]}, "end_over_the_start_eV": {"r²SCAN": 0.19, "HSE06": 0.08, "DD-PBE0": 0.06, "HISS": -0.02}, "barrier_eV": {"r²SCAN": 0.39, "HSE06": 0.35, "DD-PBE0": 0.34, "HISS": 0.32, "HSE06, relaxed": 0.35}, "barrier's_range_across_methods": {"eV": 0.07, "percent_of_their_mean": 20}, "zero-point_change_eV": 0.01, "rates": {"100 °C": {"prefactor_THz": 3.0, "log10_of_the_rate_per_second": {"r²SCAN": 7.2, "HSE06": 7.8, "DD-PBE0": 7.9, "HISS": 8.2, "HSE06, relaxed": 7.8}, "range_in_decades": 1.0, "H's_rate_over_D's": 1.0}, "250 °C": {"prefactor_THz": 3.3, "log10_of_the_rate_per_second": {"r²SCAN": 8.8, "HSE06": 9.2, "DD-PBE0": 9.2, "HISS": 9.4, "HSE06, relaxed": 9.2}, "range_in_decades": 0.7, "H's_rate_over_D's": 1.0}, "400 °C": {"prefactor_THz": 3.5, "log10_of_the_rate_per_second": {"r²SCAN": 9.6, "HSE06": 9.9, "DD-PBE0": 10.0, "HISS": 10.2, "HSE06, relaxed": 9.9}, "range_in_decades": 0.5, "H's_rate_over_D's": 1.0}}, "notes": ["At the end, relaxing in HSE06 led to another structure, with a move of 0.5 Å, so that has no value."]}, {"hop": "H moves among the metals", "saddles_on_the_way": 2, "H_moves_Å": [3.38], "film's_change": {"furthest_move": "O by 1.01 Å", "move_over_0.5_Å": "2 O", "bonds_made": "1 In–O"}, "saddle": {"its_unstable_mode_moves_most": "O", "hydrogen": [{"nearest_O_Å": 2.247, "its_metals": "In at 1.69 Å (4 O)", "Bader_charge_e": -0.29}], "moving_O's_metals": "Sn at 2.01 Å (6 O), In at 2.11 Å (5 O), Ga at 2.31 Å (5 O)", "atoms_within_3.5_Å_of_the_moving_O_xyz": "O 0.00 0.00 0.00; Sn 0.78 0.30 -1.83; In -1.32 -1.01 1.31; Ga 1.12 -2.01 0.22; H 2.00 1.19 0.71; O 0.53 -1.69 1.97; O 2.13 -1.26 -1.13; O -0.64 -0.92 -2.48; In 1.02 1.93 1.86; O -0.33 1.99 -2.33; O -2.50 -1.88 -0.18; O 2.69 1.19 -1.47; O -0.02 -3.20 -0.96; O -2.44 0.32 2.31", "imaginary_wavenumber_cm⁻¹": 129}, "end": {"hydrogen_is": "H on metal", "hydrogen": [{"nearest_O_Å": 2.183, "its_metals": "In at 1.78 Å (5 O), Ga at 1.89 Å (4 O)", "Bader_charge_e": -0.44}]}, "end_over_the_start_eV": {"r²SCAN": 0.36, "HSE06": 0.31, "DD-PBE0": 0.31, "HISS": 0.29, "HSE06, relaxed": 0.31}, "barrier_eV": {"r²SCAN": 0.54, "HSE06": 0.53, "DD-PBE0": 0.54, "HISS": 0.6, "HSE06, relaxed": 0.52}, "barrier's_range_across_methods": {"eV": 0.08, "percent_of_their_mean": 15}, "zero-point_change_eV": -0.01, "other_saddles_that_slow_it": [{"over_r²SCAN's_highest_eV": {"r²SCAN": -0.01, "HSE06": -0.01, "DD-PBE0": -0.01, "HISS": -0.01}, "imaginary_wavenumber_cm⁻¹": 87, "zero-point_change_eV": -0.01, "prefactor_THz": {"100 °C": 0.46, "250 °C": 0.44, "400 °C": 0.44}}], "rates": {"100 °C": {"prefactor_THz": 3.5, "log10_of_the_rate_per_second": {"r²SCAN": 4.4, "HSE06": 4.6, "DD-PBE0": 4.5, "HISS": 3.7, "HSE06, relaxed": 4.8}, "range_in_decades": 1.1, "H's_rate_over_D's": 1.0}, "250 °C": {"prefactor_THz": 3.4, "log10_of_the_rate_per_second": {"r²SCAN": 6.4, "HSE06": 6.6, "DD-PBE0": 6.5, "HISS": 5.9, "HSE06, relaxed": 6.7}, "range_in_decades": 0.8, "H's_rate_over_D's": 1.0}, "400 °C": {"prefactor_THz": 3.4, "log10_of_the_rate_per_second": {"r²SCAN": 7.6, "HSE06": 7.7, "DD-PBE0": 7.6, "HISS": 7.2, "HSE06, relaxed": 7.8}, "range_in_decades": 0.6, "H's_rate_over_D's": 1.0}}, "notes": ["Its rates, and H's over D's (in r²SCAN), count the other saddle given too, while the barrier and the prefactor beside them are those of r²SCAN's highest alone. A height over it is from single points at both saddles, as the search left them, with spin tested only at a narrow gap. Relaxed HSE06 takes HSE06's."]}], "notes": ["It also shifts to and from a neighbouring place, over less than 0.2 eV and with too low a barrier back to count as a hop."]}], "note_on_the_runs": "A run of rough relaxations has up to four, with the time of all and the steps of the longest.", "run_times": ["rough r²SCAN relaxations of a search, in our DFT code, 17 runs (153 atoms): 230 to 1,083 s each on 4 vCPUs (AMD EPYC, AMD EPYC 9755, Intel Xeon).", "rough r²SCAN bands, with their saddles and descents, in our DFT code, 51 runs (153 atoms): 159 to 3,800 s each on 4 vCPUs (AMD EPYC, AMD EPYC 9755, Intel Xeon).", "r²SCAN saddle search and single point, in our DFT code, 6 runs (153 atoms): 174 to 331 s each on 8 vCPUs (AMD EPYC, AMD EPYC 9755, Intel Xeon).", "single points in HSE06, DD-PBE0, HISS, with the search for lower states, in our DFT code, 10 runs (153 atoms): 36 to 55 s each on one H100.", "HSE06 saddle search and single point, in our DFT code, 5 runs (153 atoms): 27 to 29 s each on one H100.", "r²SCAN relaxation and single point, in our DFT code, 5 runs (153 atoms): 142 to 340 s each on 8 vCPUs (AMD EPYC, AMD EPYC 9755, Intel Xeon).", "HSE06 relaxation and single point, in our DFT code, 5 runs (153 atoms): 22 to 32 s each on one H100.", "the whole cell's rough r²SCAN force constants, by finite differences, in our DFT code, 10 runs (153 atoms): 134 to 217 s each on one H100.", "single points in r²SCAN, HSE06, DD-PBE0, HISS, with the search for lower states, in our DFT code, 5 runs (153 atoms): 39 to 49 s each on one H100."]}